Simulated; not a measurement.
{"property": "hyperfine couplings of a paramagnetic defect, as ESR and ENDOR would see them", "host": "zinc-blende GaP", "formula": "GaP", "defect": "Au on a site of Ga", "symbol": "Au_Ga", "charge": 0, "spin_S": "1", "method": "Every coupling is calculated by DFT, and not measured, in the plane-wave PAW program VASP 6.6.1 (a patched build), with the tensors as in Szász, Hornos, Marsman and Gali (Phys. Rev. B 88, 075202). Each is under its method's name: the screened hybrid HSE06; DD-PBE0, an unscreened hybrid with a share of 1/ε∞ = 0.107 of exact exchange (with ε∞ from r²SCAN in our DFT code); the meta-GGA r²SCAN; or the GGA PBEsol. With less exact exchange a trapped carrier tends to spread further. The cell has 216 sites, on r²SCAN's lattice from our DFT code, with one mean-value k-point, a cutoff of 400 eV and the PAW files Au, Ga_GW and P_GW. The starting structure and the spin came from an earlier search over sites, shapes and spins, in r²SCAN and HSE06 in our DFT code. HSE06 relaxed it at that spin, aiming at forces under 0.05 eV/Å. Each method was then made self-consistent at that one structure and spin, from HSE06's orbitals. To show the one k-point's error, which is probably smaller in the hybrids, PBEsol was also run on a 2×2×2 Monkhorst–Pack mesh. The contact term includes VASP's perturbative term for the core's polarisation at Au, which VASP finds with a GGA's potential in every method. It leaves out the frozen core's polarisation at Ga and P. No quadrupole coupling is given for Au and Ga, as the field gradient there depends too much on the PAW file or on spin–orbit coupling. No zero-field splitting is given, since this method can't give one for spins on heavier atoms or on separate anions. The calculation is scalar-relativistic, with no spin–orbit coupling, and so has no g shift and no orbital term. It has no vibrations either. Nuclear spins, moments and abundances are from EasySpin's table, after Stone (IAEA INDC(NDS)-0658 and 0650).", "lab_check": "For transition-metal guests' own nuclei, the method missed its check against 28 measured couplings: HSE06's median error in a coupling's size was 39%, with 8 within 30%. DD-PBE0's was 39%, r²SCAN's 51% and PBEsol's 48%. Even the 16 d³ and d⁵ ions of V to Fe, which have little orbital moment, were all too small in size in HSE06, by 30 to 57%. The 5 d⁷ and d⁸ ions of Co, Ni and Cu, whose orbital term is left out, were all too large, by 15 to 216%. For nuclei other than transition-metal guests' own, the method passed its check against 73 measured couplings of 45 centres: HSE06's median error in a coupling's size was 7%, with 65 within 30%. DD-PBE0's was 7%, r²SCAN's 10% and PBEsol's 19%. HSE06's median error in 16 measured quadrupole couplings' sizes was 8%, and 58 of 71 centres had the point group of their source's model. Signs weren't checked, and many of the measured values were read from abstracts or from others' tables. Another 8 measured centres have no finished calculation.", "known_error": "In tests in HSE06 on a few centres, the largest coupling of the atom with the most spin changed by up to 7% in a cell twice as large (5 centres, in SiC, AlN, Si₃N₄ and HfO₂), by up to 3% with a higher cutoff and finer grids (9 centres), and by under 1% when relaxed further (10). In the first two of those tests, weaker couplings changed by up to 11% and 6%. All of those were at the Γ point. For five more centres in smaller cells of InGaZnO₄, In₂O₃ and ZnO, three of them at a mean-value point, the higher cutoff and finer grids changed none by over 4%. In narrower gaps the spin reaches further, and the errors are larger: for Se⁺ in Si, in PBEsol, 512 sites on a mesh changed the nearest Si's coupling by about 20%, and a weaker one by over a factor of two. Each PAW file was tested on a few small radicals or free ions, against all-electron X2C in PySCF in the same functional, with the coupling's operator by our own code. Each isotope below has VASP's error in a for the worst test with s-like spin, and for the worst with pure p or d spin, whose a comes from polarisation alone, where there was such a test. Those errors are percentages of the all-electron HSE06 value, and a positive one lies on the side away from zero. With p or d spin, much of r²SCAN's and PBEsol's difference from HSE06 in a is this error in the core's treatment, so b and the atoms' spins compare the functionals more fairly. The field gradients weren't tested in that way. Quadrupole couplings of B, Zn, Ga, Ge and In may be somewhat off. Searching 47 defects again, with three times the random moves, found a state that was over 0.1 eV lower at 5 of their 154 stable charges (3%), all in oxides.", "definitions": "Couplings are for H = S·A·I, with the state's whole spin S, and include the sign of the isotope's magnetic moment. The isotropic part a is the contact term. The axial part b is half of the dipolar principal value of largest size, so an axial tensor has a + 2b along its axis and a − b across it. At g = 2, 28.0 MHz splits a line by 1 mT. Vzz is the electric field gradient's principal value of largest size, and η is |Vxx − Vyy|/|Vzz|. In the methods other than HSE06, b and Vzz are from the principal values whose axes lie nearest to HSE06's. An atom's spin is the net spin, in electrons, of all the space that is nearer to it than to any other atom, so a vacancy's is shared among its neighbours. The parts by angular momentum are those within its PAW sphere, which misses much of a diffuse orbital and can take in some of a neighbour's. Places are in Å from the defect's middle. They and the axes are in the Cartesian frame of the primitive cell below. A small v is a vacancy.", "notes": ["Another state, with Sz = 0, was relaxed too, and in HSE06 lies 0.04 eV above this one. That one has opposed spins, and so is a mixture of spin states, whose own energies usually lie further apart.", "Spin lies in the d shell of Au. Except in high-spin d⁵ and octahedral d³, the missing orbital term can change its couplings by up to a factor of three, or even their sign."], "structure_in_HSE06": {"in_words": "One Au lies on a 4-fold site of Ga, with 4 P at 2.38 to 2.43 Å.", "atoms_as_element_x_y_z_spin": ["Au 0.00 0.00 0.00 0.38", "P -1.37 1.38 -1.37 0.04", "P -1.27 -1.45 1.46 0.30", "P 1.46 -1.46 -1.27 0.30", "P 1.46 1.28 1.46 0.30"]}, "spin_on_all_atoms_by_element": {"HSE06": {"Au": 0.38, "Ga": 0.18, "P": 1.44}, "DD-PBE0": {"Au": 0.36, "Ga": 0.2, "P": 1.44}, "r²SCAN": {"Au": 0.36, "Ga": 0.18, "P": 1.47}, "PBEsol": {"Au": 0.31, "Ga": 0.25, "P": 1.44}, "PBEsol on the mesh": {"Au": 0.31, "Ga": 0.25, "P": 1.44}}, "isotopes": {"¹⁹⁷Au": {"I": "3/2", "γ/2π_MHz/T": 0.741, "Q_barn": 0.547, "natural_abundance_percent": 100.0, "tests_on_radicals": {"with pure d spin": {"all_electron_a_in_HSE06_MHz": -179, "VASP's_error_percent": {"HSE06": -9, "PBEsol": 14}}, "with s-like spin": {"all_electron_a_in_HSE06_MHz": 2786, "VASP's_error_percent": {"HSE06": 5, "r²SCAN": 8, "PBEsol": 12}}, "VASP's_error_in_b_in_HSE06_percent": 25}}, "³¹P": {"I": "1/2", "γ/2π_MHz/T": 17.251, "natural_abundance_percent": 100.0, "tests_on_radicals": {"with s-like spin": {"all_electron_a_in_HSE06_MHz": 1159, "VASP's_error_percent": {"HSE06": 2, "r²SCAN": -4, "PBEsol": 3}}, "with pure p spin": {"all_electron_a_in_HSE06_MHz": 131, "VASP's_error_percent": {"HSE06": 14, "r²SCAN": -21, "PBEsol": 31}}, "VASP's_error_in_b_in_HSE06_percent": -1}}, "⁶⁹Ga": {"I": "3/2", "γ/2π_MHz/T": 10.248, "Q_barn": 0.171, "natural_abundance_percent": 60.108, "tests_on_radicals": {"with s-like spin": {"all_electron_a_in_HSE06_MHz": 1783, "VASP's_error_percent": {"HSE06": 1, "r²SCAN": -4, "PBEsol": 1}}, "with pure p spin": {"all_electron_a_in_HSE06_MHz": -310, "VASP's_error_percent": {"HSE06": 6, "r²SCAN": 39, "PBEsol": 2}}, "VASP's_error_in_b_in_HSE06_percent": 3}}}, "about_the_shells": "No symmetry was imposed on the runs. The approximate point group has those of the crystal's operations that keep the nearby atoms within 0.07 Å (0.2 Å in a flexible network, if its bonds match), and the main spins and their couplings within 15%, in HSE06 or on a mesh if one was run. Spins and tensors are averaged over it, since the supercell and its k-point often have less symmetry than the defect. Where they split like nuclei by more than that, the group found is too low. A shell is the nuclei of one element that lie about as far from the defect's middle and whose principal values match within about 5% of the largest, by symmetry or by chance. Its values are their mean, and its place, neighbours and axis are those of one of them. Only the defect's own atoms, those with the most spin and the most strongly coupled are given, and none that lies nearly as close to the defect's image in the next cell. The values are for one frozen structure, whose spin can be gathered on fewer atoms than ESR finds. A real centre that hops or tunnels between like distortions shows their average, and one on another of the host's sites may differ.", "approximate_point_group": "C3v", "shells": [{"nucleus": "¹⁹⁷Au", "count": 1, "role": "the defect's own and the one with the most spin in HSE06", "place_Å": "0.00 0.00 0.00", "neighbours": "4 P at 2.38 to 2.43 Å", "spin_on_each_atom": {"HSE06": 0.38, "DD-PBE0": 0.355, "r²SCAN": 0.357, "PBEsol": 0.31, "PBEsol on the mesh": 0.311}, "spin_in_its_sphere_in_HSE06": {"s": -0.009, "p": 0.095, "d": 0.227}, "isotropic_a_MHz": {"HSE06": -53.4, "DD-PBE0": -38.5, "r²SCAN": -40.9, "PBEsol": -20.4, "PBEsol on the mesh": -20.3}, "core's_part_of_a_in_HSE06_MHz": -18.9, "axial_b_MHz": {"PBEsol": -5.62, "PBEsol on the mesh": -3.28}, "principal_values_in_HSE06_MHz": [-67.9, -46.2, -46.2], "axis_of_b_in_HSE06": "0.58 -0.58 0.58"}, {"nucleus": "³¹P", "count": 3, "place_Å": "1.46 -1.46 -1.27", "from_the_nearest_atom_with_the_most_spin_Å": 2.42, "neighbours": "3 Ga at 2.33 to 2.37 Å and 1 Au at 2.42 Å", "spin_on_each_atom": {"HSE06": 0.301, "DD-PBE0": 0.272, "r²SCAN": 0.276, "PBEsol": 0.23, "PBEsol on the mesh": 0.212}, "spin_in_its_sphere_in_HSE06": {"s": 0.012, "p": 0.17, "d": 0.001}, "isotropic_a_MHz": {"HSE06": 96.4, "DD-PBE0": 78.6, "r²SCAN": 108, "PBEsol": 70.8, "PBEsol on the mesh": 63.0}, "axial_b_MHz": {"HSE06": 49.6, "DD-PBE0": 43.7, "r²SCAN": 43.4, "PBEsol": 35.1, "PBEsol on the mesh": 30.4}, "principal_values_in_HSE06_MHz": [196, 52.6, 40.9], "axis_of_b_in_HSE06": "-0.52 0.52 0.68"}, {"nucleus": "³¹P", "count": 1, "caution": "Some of these results are doubtful; see the notes after them.", "place_Å": "-1.37 1.38 -1.37", "from_the_nearest_atom_with_the_most_spin_Å": 2.38, "neighbours": "3 Ga at 2.33 Å and 1 Au at 2.38 Å", "spin_on_each_atom": {"HSE06": 0.037, "DD-PBE0": 0.044, "r²SCAN": 0.038, "PBEsol": 0.049, "PBEsol on the mesh": 0.097}, "spin_in_its_sphere_in_HSE06": {"s": -0.002, "p": 0.016, "d": 0.006}, "isotropic_a_MHz": {"HSE06": -22.8, "DD-PBE0": -16.6, "r²SCAN": -12.8, "PBEsol": -7.84, "PBEsol on the mesh": 6.1}, "axial_b_MHz": {"HSE06": -6.39, "DD-PBE0": -6.13, "r²SCAN": -6.73, "PBEsol": -5.5, "PBEsol on the mesh": 5.22}, "principal_values_in_HSE06_MHz": [-35.5, -16.4, -16.4], "axis_of_b_in_HSE06": "0.58 -0.58 0.58", "notes_on_the_results": {"caution": ["Between the one k-point and the mesh, PBEsol differs by over a third in this shell's largest hyperfine coupling, so every method is rough there."]}}, {"nucleus": "³¹P", "count": 6, "place_Å": "4.14 -1.42 -4.02", "from_the_nearest_atom_with_the_most_spin_Å": 5.94, "neighbours": "4 Ga at 2.36 to 2.37 Å", "spin_on_each_atom": {"HSE06": 0.04, "DD-PBE0": 0.041, "r²SCAN": 0.042, "PBEsol": 0.041, "PBEsol on the mesh": 0.033}, "spin_in_its_sphere_in_HSE06": {"s": 0.002, "p": 0.025}, "isotropic_a_MHz": {"HSE06": 17.4, "DD-PBE0": 15.5, "r²SCAN": 21.7, "PBEsol": 16.0, "PBEsol on the mesh": 15.0}, "axial_b_MHz": {"HSE06": 8.12, "DD-PBE0": 8.22, "r²SCAN": 8.14, "PBEsol": 8.01, "PBEsol on the mesh": 6.19}, "principal_values_in_HSE06_MHz": [33.7, 9.45, 9.1], "axis_of_b_in_HSE06": "-0.65 0.35 0.68"}, {"nucleus": "⁶⁹Ga", "count": 3, "caution": "Some of these results are doubtful; see the notes after them.", "place_Å": "-2.69 2.70 0.03", "from_the_nearest_atom_with_the_most_spin_Å": 3.81, "neighbours": "4 P at 2.33 to 2.37 Å", "spin_on_each_atom": {"HSE06": 0.013, "DD-PBE0": 0.013, "r²SCAN": 0.014, "PBEsol": 0.014, "PBEsol on the mesh": 0.013}, "spin_in_its_sphere_in_HSE06": {"s": 0.002, "p": 0.012, "d": 0.003}, "isotropic_a_MHz": {"HSE06": 14.4, "DD-PBE0": 13.8, "r²SCAN": 16.1, "PBEsol": 14.1, "PBEsol on the mesh": 7.69}, "axial_b_MHz": {"HSE06": 2.73, "DD-PBE0": 2.69, "r²SCAN": 2.82, "PBEsol": 2.51, "PBEsol on the mesh": 2.17}, "principal_values_in_HSE06_MHz": [19.9, 11.8, 11.7], "axis_of_b_in_HSE06": "-0.53 0.53 0.66", "notes_on_the_results": {"caution": ["Between the one k-point and the mesh, PBEsol differs by over a third in this shell's largest hyperfine coupling, so every method is rough there."]}}, {"nucleus": "⁶⁹Ga", "count": 3, "caution": "Some of these results are doubtful; see the notes after them.", "place_Å": "2.81 -2.80 0.08", "from_the_nearest_atom_with_the_most_spin_Å": 3.97, "neighbours": "4 P at 2.33 to 2.36 Å", "spin_on_each_atom": {"HSE06": 0.0, "DD-PBE0": 0.001, "r²SCAN": 0.0, "PBEsol": 0.003, "PBEsol on the mesh": 0.007}, "spin_in_its_sphere_in_HSE06": {"s": -0.003, "p": -0.006, "d": 0.006}, "isotropic_a_MHz": {"HSE06": -18.9, "DD-PBE0": -16.0, "r²SCAN": -16.7, "PBEsol": -12.7, "PBEsol on the mesh": -8.57}, "axial_b_MHz": {"HSE06": -0.43, "DD-PBE0": -0.4, "r²SCAN": -0.6, "PBEsol": -0.38, "PBEsol on the mesh": 0.75}, "principal_values_in_HSE06_MHz": [-19.7, -18.5, -18.4], "axis_of_b_in_HSE06": "0.40 -0.40 0.83", "notes_on_the_results": {"caution": ["Between the one k-point and the mesh, PBEsol differs by over a third in this shell's largest hyperfine coupling, so every method is rough there."]}}, {"nucleus": "³¹P", "count": 3, "place_Å": "4.16 1.31 4.16", "from_the_nearest_atom_with_the_most_spin_Å": 6.03, "neighbours": "4 Ga at 2.36 Å", "spin_on_each_atom": {"HSE06": 0.02, "DD-PBE0": 0.021, "r²SCAN": 0.021, "PBEsol": 0.021, "PBEsol on the mesh": 0.025}, "spin_in_its_sphere_in_HSE06": {"s": 0.001, "p": 0.012}, "isotropic_a_MHz": {"HSE06": 9.02, "DD-PBE0": 8.05, "r²SCAN": 11.1, "PBEsol": 7.99, "PBEsol on the mesh": 8.54}, "axial_b_MHz": {"HSE06": 4.08, "DD-PBE0": 4.2, "r²SCAN": 4.19, "PBEsol": 4.16, "PBEsol on the mesh": 4.81}, "principal_values_in_HSE06_MHz": [17.2, 5.02, 4.84], "axis_of_b_in_HSE06": "0.61 0.51 0.61"}, {"nucleus": "⁶⁹Ga", "count": 6, "place_Å": "2.77 2.66 0.05", "from_the_nearest_atom_with_the_most_spin_Å": 3.84, "neighbours": "4 P at 2.36 to 2.37 Å", "spin_on_each_atom": {"HSE06": 0.016, "DD-PBE0": 0.016, "r²SCAN": 0.014, "PBEsol": 0.018, "PBEsol on the mesh": 0.016}, "spin_in_its_sphere_in_HSE06": {"s": -0.001, "p": 0.006, "d": 0.01}, "isotropic_a_MHz": {"HSE06": -7.83, "DD-PBE0": -4.69, "r²SCAN": -4.81, "PBEsol": 0.61, "PBEsol on the mesh": 1.91}, "axial_b_MHz": {"HSE06": 2.54, "DD-PBE0": 2.46, "r²SCAN": 2.25, "PBEsol": 2.3, "PBEsol on the mesh": 1.99}, "principal_values_in_HSE06_MHz": [-10.7, -10.0, -2.76], "axis_of_b_in_HSE06": "0.59 0.58 -0.57"}], "agreement_between_methods": {"about": "Each is against HSE06. The overlap is 1 − Σ|s − s′|/Σ(|s| + |s′|) over all atoms, and is 1 where their spins are the same. The counts and the mean are over the shells above that have a principal value of 5 MHz or more in HSE06, and the mean is of the changes' sizes, in the principal value whose axis lies nearest to that of HSE06's largest.", "DD-PBE0": {"overlap_of_the_atoms'_spins": 0.94, "shells_with_the_same_sign_of_a": "8 of 8", "same_strongest_shell": true, "mean_change_in_the_largest_principal_value_percent": 15}, "r²SCAN": {"overlap_of_the_atoms'_spins": 0.94, "shells_with_the_same_sign_of_a": "8 of 8", "same_strongest_shell": true, "mean_change_in_the_largest_principal_value_percent": 16}, "PBEsol": {"overlap_of_the_atoms'_spins": 0.86, "shells_with_the_same_sign_of_a": "7 of 8", "same_strongest_shell": true, "mean_change_in_the_largest_principal_value_percent": 33}}, "host_crystal": {"space_group": "F-43m", "primitive_cell_Å": ["2.7260 -2.7260 0.0000", "-2.7260 0.0000 -2.7260", "2.7260 2.7260 0.0000"], "supercell_matrix": [[-3, -6, -3], [-3, 0, 3], [-3, 0, -3]], "nearest_image_Å": 16.4}, "run_times": ["a rough start in PBEsol or PBEsol+U, an HSE06 relaxation, and the couplings in HSE06 and then in the three other methods, and in PBEsol on a mesh, in VASP (216 atoms): 16,941 s on 32 vCPUs (AMD EPYC).", "a rough start in PBEsol or PBEsol+U and an HSE06 relaxation of the other state, in VASP (216 atoms): 8,285 s on 32 vCPUs (AMD EPYC)."]}